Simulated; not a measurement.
{"formula": "SrSbS2F", "space_group": "P-1", "property": "spin–orbit splittings at the band edges", "method": {"name": "r²SCAN with spin–orbit coupling", "program": "dft", "known_error": "In our tests on 11 semiconductors with no atom heavier than tellurium, r²SCAN's split-off energies were typically 5% under the measured ones (in Carrier and Wei, arXiv:cond-mat/0403409), while its gaps are usually too narrow, and its spin splittings have had only one test against measurement (Sakano et al., arXiv:1205.3005)."}, "notes": ["The bands, and so the gap, were made self-consistent with spin–orbit coupling, with no atom moved.", "The crystal has an inversion, which with time reversal keeps every level twofold, so no band's spins are split.", "Coordinates of k are in the reciprocal axes of the conventional cell.", "The remaining notes are on the crystal's structure and ground state.", "The gap in r²SCAN+rVV10 is typically 20 to 30% too narrow, by our tests."], "structure": {"cell": {"a": 5.785, "b": 5.857, "c": 13.34, "alpha": 85.58, "beta": 86.12, "gamma": 89.84}, "sites": [["Sr", "2i", 0.2318, 0.4792, 0.106], ["Sr", "2i", 0.2682, 0.0162, 0.8939], ["Sb", "2i", 0.2295, 0.9635, 0.3688], ["Sb", "2i", 0.2735, 0.5975, 0.6318], ["S", "2i", 0.1599, 0.3813, 0.3772], ["S", "2i", 0.2186, 0.9615, 0.1909], ["S", "2i", 0.2809, 0.5278, 0.8093], ["S", "2i", 0.335, 0.0203, 0.6291], ["F", "2i", 0.0001, 0.2489, 0.9993], ["F", "2i", 0.5, 0.2516, 0.9992]], "relaxed_in": "r²SCAN+rVV10", "starting_structure": "a calculated one from the Open Quantum Materials Database"}, "values": {"r²SCAN_gap_without_the_coupling_eV": 1.63, "r²SCAN_gap_with_the_coupling_eV": 1.62, "valence_top_at": "near k = (−0.37, 0.46, 0.02)", "conduction_bottom_at": "zone-boundary point k = (0, 0.5, 0)", "valence_spin_splitting_meV": 0, "valence_spin_splitting_coefficient_α_eV_Å": 0, "conduction_spin_splitting_meV": 0, "conduction_spin_splitting_coefficient_α_eV_Å": 0}, "ground_state": {"method": "r²SCAN+rVV10", "program": "dft", "energy_above_hull_meV_per_atom": 0, "magnetic_order": "none"}, "notes_on_the_results": {"notes": ["Without the coupling, neither edge is a threefold level that lies clear of the other bands, so no split-off energy is given."]}, "run_times": {"this_property": ["r²SCAN single point (20 atoms, 24 k-points): 19 s on 4 vCPUs (AMD EPYC).", "r²SCAN single point (20 atoms, 100 k-points): 16 s on 16 vCPUs (AMD EPYC).", "r²SCAN single point with band energies, 3 runs (20 atoms, 24 k-points): from 8 s (bands at 15 k-points) to 13 s (bands at 70 k-points) on 16 vCPUs (AMD EPYC), summing to 33 s.", "r²SCAN+SOC single point with band energies (20 atoms, 24 k-points, with a search for the band edges over many further k-points): 39 s on 16 vCPUs (AMD EPYC).", "Together these used 25 vCPU-minutes."]}}